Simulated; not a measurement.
{"formula": "Ba2InAsSe5", "space_group": "Cmc2_1", "property": "Bader charges", "method": {"name": "r²SCAN+rVV10, with Bader's analysis of the density", "program": "our DFT code", "known_error": "In our tests on over 100 crystals, our DFT code's and VASP's mean charges of an element differed by 0.01 e in the median, and by about 0.3 e at most, in perchlorates, where our DFT code's match a calculation with all the electrons."}, "notes": ["Sites are numbered by element in the order of the structure's list, and are given only where an element's atoms differ by 0.05 e or more.", "A Bader charge is not an oxidation state: in a salt it's usually smaller, and in an alloy it also counts how the atoms share the space.", "Our own script averages the atoms' charges, and gives any maximum of the density on a bond between two like atoms of a non-metal or metalloid to those atoms.", "The remaining notes are on the crystal's structure and ground state.", "The gap in r²SCAN+rVV10 is typically 20 to 30% too narrow, by our tests."], "structure": {"cell": {"a": 4.229, "b": 18.845, "c": 13.047}, "sites": [["Ba", "4a", 0, 0.1144, 0], ["Ba", "4a", 0, 0.1316, 0.3877], ["In", "4a", 0, 0.435, 0.2384], ["As", "4a", 0, 0.2229, 0.6702], ["Se", "4a", 0, 0.0443, 0.627], ["Se", "4a", 0, 0.2832, 0.0411], ["Se", "4a", 0, 0.3064, 0.3191], ["Se", "4a", 0, 0.3495, 0.6913], ["Se", "4a", 0, 0.4974, 0.9087]], "relaxed_in": "r²SCAN+rVV10", "starting_structure": "a calculated one from the Alexandria database"}, "values": {"mean_charges_e": {"Ba": 1.45, "In": 1.11, "As": 0.65, "Se": -0.93}, "charges_of_unlike_sites_e": {"Se1": -0.89, "Se2": -0.85, "Se3": -0.9, "Se4": -0.91, "Se5": -1.13}, "mean_basin_volumes_Å3": {"Ba": 26.8, "In": 19.8, "As": 19.2, "Se": 33.5}}, "ground_state": {"method": "r²SCAN+rVV10", "program": "our DFT code", "energy_above_hull_meV_per_atom": 36, "magnetic_order": "none"}, "run_times": {"this_property": ["Our DFT code, r²SCAN+rVV10 single point with Bader charges (18 atoms, 80 k-points): 28 s on 16 vCPUs (AMD EPYC)."]}}